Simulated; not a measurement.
{"material": "amorphous Ge₂₄As₁₀Sb₈Te₅₈", "nominal_atomic_percent": {"As": 10.0, "Ge": 24.0, "Sb": 8.0, "Te": 58.0}, "how_its_cells_were_made": "A learned potential (a NEP) cooled 6 melts of about 100 atoms (starting temperature 1200 K) at 0.7 K/ps, under 0.3 GPa, and another, PET-MAD, annealed them. VASP, in r²SCAN+rVV10 without spin, then relaxed each glass's atoms and volume at 0 K. The melts were cooled under a load, which was chosen to bring six trial glasses near their measured densities. So fast a quench leaves more disorder than a real glass has, and the composition may really crystallise or unmix.", "cell": "Number 5 of 6. One cell's values scatter about the glass's.", "atoms_in_the_cell": {"As": 10, "Ge": 24, "Sb": 8, "Te": 58}, "structure": {"method": "A learned potential's quench, last relaxed in r²SCAN+rVV10 by our DFT code.", "cubic_cell_side_angstrom": 14.8, "positions_angstrom": {"As": [[2.67, 3.52, 6.56], [14.08, 3.57, 1.51], [10.8, 0.88, 0.94], [11.95, 10.6, 11.04], [10.97, 7.09, 12.31], [12.0, 4.1, 13.26], [9.57, 7.86, 3.76], [13.44, 5.47, 0.03], [7.25, 6.33, 10.95], [9.93, 9.26, 11.71]], "Ge": [[1.68, 7.26, 7.13], [3.6, 12.46, 4.6], [6.05, 4.03, 13.74], [12.42, 10.69, 13.46], [8.9, 10.78, 1.03], [4.97, 0.53, 13.04], [12.26, 14.02, 8.46], [5.46, 14.76, 6.22], [7.47, 5.32, 0.69], [8.41, 5.88, 4.87], [5.14, 11.06, 8.19], [3.79, 11.58, 11.77], [9.37, 11.33, 8.85], [1.17, 3.12, 14.65], [7.44, 11.57, 4.56], [3.81, 2.52, 9.74], [12.37, 7.19, 7.25], [5.72, 8.39, 13.47], [9.19, 3.49, 5.95], [12.66, 2.27, 0.05], [2.26, 9.17, 3.88], [9.94, 2.72, 2.36], [12.84, 12.41, 1.51], [13.5, 8.93, 3.73]], "Sb": [[11.6, 14.78, 4.69], [6.8, 5.02, 8.6], [5.0, 11.58, 1.25], [0.23, 5.75, 10.73], [3.73, 2.21, 2.73], [12.56, 3.12, 8.42], [0.82, 12.04, 8.38], [1.05, 5.32, 3.53]], "Te": [[1.44, 2.39, 4.46], [13.67, 3.24, 11.27], [9.24, 9.66, 5.63], [5.99, 1.28, 8.95], [10.07, 5.04, 1.21], [2.93, 4.72, 1.39], [14.03, 0.39, 13.72], [12.89, 7.55, 10.52], [3.32, 13.35, 13.7], [3.72, 9.19, 0.11], [4.78, 6.54, 11.9], [14.46, 5.44, 6.86], [6.65, 9.74, 2.7], [3.43, 12.85, 9.4], [0.32, 9.36, 5.84], [1.98, 9.68, 12.22], [6.52, 14.37, 11.17], [3.22, 6.28, 5.06], [11.82, 0.72, 11.93], [7.67, 2.3, 3.71], [9.21, 12.82, 2.85], [1.91, 11.67, 2.83], [13.73, 0.24, 6.54], [8.53, 0.49, 5.74], [4.47, 10.25, 5.8], [0.53, 7.97, 2.03], [6.44, 5.48, 3.1], [9.33, 1.16, 13.55], [2.73, 14.14, 6.34], [10.64, 5.16, 8.08], [10.09, 12.53, 11.04], [5.49, 13.89, 3.45], [11.27, 11.97, 7.14], [8.01, 7.77, 14.49], [10.92, 12.58, 14.48], [7.11, 12.16, 14.17], [5.18, 2.69, 6.09], [11.93, 8.3, 14.44], [5.03, 8.86, 9.56], [0.82, 6.19, 13.45], [3.97, 5.03, 8.97], [9.31, 8.75, 9.18], [13.65, 14.64, 2.63], [1.63, 1.86, 8.49], [6.29, 10.41, 11.74], [11.55, 2.93, 4.47], [0.91, 9.54, 9.59], [14.64, 11.39, 14.66], [10.54, 1.18, 9.07], [8.1, 4.04, 12.0], [3.32, 2.42, 12.27], [11.62, 10.93, 3.34], [6.92, 7.1, 6.73], [14.11, 13.55, 10.32], [11.95, 6.83, 4.42], [6.44, 1.58, 0.2], [7.28, 12.62, 7.94], [2.11, 0.75, 1.0]]}}, "density": {"method": "The volume that VASP's r²SCAN+rVV10 gave after the learned potential's quench.", "known_error": "It was about 4% under the measured density in 32 chalcogenide glasses and films.", "g_per_cm3": 5.57}, "thermal_conductivity": {"method": "Calculated by the harmonic theory of Allen and Feldman, in r²SCAN+rVV10 without spin, by our plane-wave PAW DFT code. That relaxed the cell's atoms again at its volume, to 0.003 eV/Å, and found its force constants by perturbation theory, at 300 eV and Γ. They were interpolated to 4×4×4 wavevectors. The long-ranged forces of the Born charges are left out in this cell, where the filled and empty levels at that k-point, which may be a defect's, lie within 0.5 eV, and the levels there are smeared by 0.05 eV. A mode's diffusivity sums its couplings to the others by the heat flux, and we gave that sum's delta function a Gaussian's standard deviation of 0.3 meV, which is four spacings of the lower half of the modes. The modes have Bose–Einstein statistics, and the structure is frozen at every temperature. Anharmonicity, the long free paths of sound waves, any electrons' heat and a film's interfaces are left out.", "known_error": "It usually reads low, and it failed its check on changes. For about 35 chalcogenide glasses and films at room temperature, it gave a median of about 0.75 of the measured value, and 0.6 to 1.15 for eight in ten. Most bulk selenides read about 0.7, as did Ge₂Sb₂Te₅, the best-measured film, while one laboratory's films and two Te-rich glasses mostly read high. It followed the changes among bulk Ge–Ga–Se glasses, but among like tellurides it did worse than assuming none. Other temperatures are unchecked, and many such glasses soften or crystallise below 600 K.", "at_300_k_w_per_m_k": 0.142, "along_x_y_and_z_at_300_k_w_per_m_k": [0.123, 0.141, 0.162], "by_temperature_w_per_m_k": {"100 K": 0.134, "150 K": 0.139, "200 K": 0.141, "250 K": 0.142, "300 K": 0.142, "400 K": 0.143, "500 K": 0.143, "600 K": 0.143}}, "run_times": ["r²SCAN+rVV10 relaxation, perturbation theory and Allen–Feldman sums in our DFT code (100 atoms): 2,563 s on 16 vCPUs (AMD EPYC)."]}